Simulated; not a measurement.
{"material": "amorphous SiO₂/largely crystalline HfO₂ with an oxide layer of 75% Li and 25% Ba", "family": "dipole layers between amorphous silica and largely crystalline hafnia", "design": {"dopant": "Li", "codopant": "Ba", "share": 25}, "added_cations_1e14_per_cm2": {"Ba": 1.81, "Li": 5.44}, "method": "Learned potentials made this structure. NEP89 quenched the two films, and PET-MAD relaxed them, and then, with every mass set to 25 u, melted the middle of the stack at 5000 K, held it at 3200 K for 4.5 ps, cooled it to 1400 K in 9 ps and then to 100 K, and relaxed it. r²SCAN at 500 eV (PAW, Γ point, dipole correction) then relaxed it for up to 12 steps, towards 0.12 eV/Å. Atoms tagged 0 stayed where the potentials put them, and those tagged 2 moved as one body. The undoped stacks' and crystalline oxides' values were calculated beforehand in the DFT code, with the same PAW files. A threshold shift is the vacuum step of a blank, which is the same stack with a layer of HfO₂, less this stack's.", "check_against_measurements": "This method missed its check: for six elements, differences between mean shifts were 0.32 V off, where 0.25 was allowed and predicting no change gives 0.44. That supports a large change's direction, and not its size. The other quantities are unchecked. No measured shift was compared for Ba. No measured shift was compared for Li.", "limits": "There is no silicon channel, gate metal or fixed charge, and the layer was put at the interface by hand. The potentials have no explicit long-range electrostatics. PET-MAD's energies favour large dipoles more than r²SCAN's do, so it probably exaggerates differences between layers. The slab's free faces can set its gap. The melt's height is fixed by an assumed volume for each oxide, which the added thickness mostly repeats.", "note": "This is one small glass. Its step scatters from glass to glass by 0.6 to 1.2 V, depending on the layer, so only the mean of many is a prediction. A state's shares are as the DFT code divides it among the atoms, and another division would give other shares.", "zero_of_the_shifts": "The blank only adds HfO₂ to HfO₂, which should shift nothing, yet its vacuum step lies 0.26 ± 0.05 V from that of the stack with no layer, for an unknown cause. So the zero of these shifts is unsure by about that much, and those from the blank were mostly more negative than the measured ones.", "threshold_shift_of_all_cells_V": {"mean": -1.077, "standard_error": 0.077, "cells": 126, "mean_from_the_stack_with_no_layer": -0.805}, "r2SCAN": {"vacuum_step_hafnia_less_silica_eV": -0.038, "slab_gap_eV": 3.934, "highest_filled_state_shares": {"Si": 0.0, "O": 0.94, "Hf": 0.04, "Li": 0.01, "Ba": 0.0}, "lowest_empty_state_shares": {"Si": 0.26, "O": 0.68, "Hf": 0.01, "Li": 0.02, "Ba": 0.03}, "threshold_shift_V": -0.814, "largest_force_left_eV_per_angstrom": 0.07, "dopants": {"Ba": {"effective_coordination_number": 5.57, "oxygen_bond_angstrom": 2.682, "share_of_its_oxygens_on_Si": 0.64, "share_of_its_oxygens_on_Hf": 0.73}, "Li": {"effective_coordination_number": 3.32, "oxygen_bond_angstrom": 1.954, "share_of_its_oxygens_on_Si": 0.33, "share_of_its_oxygens_on_Hf": 0.94}}, "Si_O_Si_bridges": 42, "oxygens_on_one_Si": 12, "O_O_bonds": 0}, "structure_from_the_learned_potentials": {"cell_angstrom": [10.5, 10.5, 28.0], "elements": "Si O Si O O O O O O Si O O O O Si Si O Si O Si O O O O Si O Si Si O O Si O O Si Si Si O O O Si O Si O O O Si Si Si Si O O O O O O O O O O O Si Si O O Si O O Si O O O O O O O Hf Hf O O Hf O O O Hf O O Hf O Hf O O Hf O Hf O O Hf Hf O O Hf O O Hf O O O O Hf Hf Hf O O O O O Hf O Hf O O O O O O O O Hf Hf O O O Hf Hf Hf O O O O O O Hf Hf O O Li Ba Li Li Li O Li Ba O O Li O", "tags": "0001010000110101000111100111100111110110010100100001100100011101111000111121211111212121212121111122121121212222111221222221121112212212122212221111111111111", "positions_angstrom": [[9.522, 5.212, 6.548], [1.116, 10.161, 7.758], [8.882, 2.516, 6.541], [2.352, 6.424, 11.887], [2.77, 6.05, 5.715], [4.732, 4.546, 12.573], [8.828, 3.955, 5.764], [6.67, 3.954, 9.114], [2.35, 8.626, 5.833], [1.227, 9.735, 6.169], [0.298, 4.868, 12.268], [9.712, 4.442, 14.802], [7.623, 1.512, 6.274], [5.258, 7.879, 10.404], [9.323, 7.994, 6.488], [3.254, 4.527, 9.285], [2.025, 3.406, 5.453], [4.542, 7.228, 8.998], [2.175, 1.933, 7.504], [4.052, 8.386, 15.034], [8.703, 1.199, 10.626], [0.274, 1.655, 9.103], [3.059, 2.769, 11.695], [5.944, 7.46, 8.18], [6.15, 8.318, 6.8], [4.982, 7.422, 14.082], [0.049, 5.406, 13.796], [9.617, 7.692, 9.571], [2.428, 0.749, 10.079], [8.635, 5.38, 7.915], [1.447, 2.0, 6.046], [7.211, 9.57, 10.757], [5.718, 2.385, 11.151], [7.98, 6.983, 13.636], [9.911, 2.288, 10.294], [2.049, 1.534, 11.505], [1.71, 0.561, 5.326], [4.142, 3.187, 9.406], [7.736, 8.277, 14.534], [3.375, 7.465, 6.284], [9.518, 6.581, 5.705], [4.574, 2.964, 12.29], [7.717, 8.217, 6.38], [4.194, 5.791, 9.627], [3.365, 7.484, 7.909], [2.111, 4.739, 6.429], [1.155, 5.684, 11.125], [8.258, 4.146, 8.891], [6.875, 0.624, 7.44], [3.033, 4.495, 7.725], [9.944, 7.774, 7.994], [4.701, 1.953, 13.564], [2.154, 0.624, 12.814], [5.924, 9.937, 6.892], [8.842, 2.826, 8.139], [9.697, 9.258, 10.08], [4.935, 7.755, 5.828], [0.576, 4.932, 6.928], [10.242, 9.147, 5.799], [0.152, 6.716, 10.325], [8.438, 10.269, 9.888], [5.665, 2.718, 9.535], [5.98, 1.523, 8.432], [8.044, 7.278, 9.817], [6.869, 7.93, 10.762], [9.194, 3.792, 10.238], [9.636, 6.775, 13.564], [1.67, 0.915, 8.656], [10.326, 1.927, 6.169], [8.086, 10.448, 8.285], [0.494, 2.14, 11.527], [1.82, 4.637, 10.041], [8.555, 0.276, 15.124], [8.921, 3.948, 17.659], [1.427, 4.73, 22.67], [1.126, 10.452, 17.221], [8.432, 6.175, 21.14], [2.756, 6.153, 17.007], [10.15, 1.428, 16.931], [10.34, 7.572, 18.478], [6.8, 6.139, 17.0], [1.374, 1.086, 18.988], [6.675, 2.339, 20.664], [10.154, 2.645, 18.511], [1.42, 2.286, 22.607], [7.006, 9.139, 17.478], [3.176, 3.582, 22.246], [1.401, 6.463, 19.11], [6.677, 3.589, 22.25], [1.484, 3.421, 17.893], [4.93, 9.98, 22.666], [3.155, 2.203, 18.53], [10.174, 7.582, 20.649], [3.25, 7.412, 18.463], [8.52, 1.274, 18.945], [1.729, 8.696, 17.955], [8.275, 0.268, 17.101], [5.082, 10.204, 17.489], [6.68, 10.309, 20.853], [8.433, 9.987, 22.664], [3.024, 0.981, 14.617], [3.18, 5.053, 20.854], [4.084, 3.56, 17.462], [6.568, 7.488, 18.552], [10.177, 10.308, 20.843], [7.217, 7.272, 12.2], [3.175, 2.332, 20.659], [10.074, 6.663, 16.677], [4.93, 0.923, 21.144], [10.18, 8.836, 22.232], [1.428, 0.92, 21.132], [10.169, 2.336, 20.653], [2.627, 7.829, 14.567], [3.216, 0.718, 17.01], [8.485, 6.771, 18.976], [8.428, 2.294, 22.616], [4.93, 6.171, 21.143], [2.18, 2.681, 15.085], [3.181, 8.834, 22.237], [6.69, 7.587, 20.658], [3.184, 7.58, 20.654], [3.182, 10.305, 20.846], [4.924, 4.732, 22.674], [7.406, 5.703, 14.465], [4.866, 8.826, 18.929], [1.43, 7.539, 22.602], [4.838, 1.104, 19.027], [2.637, 4.326, 16.253], [8.602, 5.388, 16.378], [8.44, 7.543, 22.615], [6.679, 5.06, 20.861], [9.829, 9.357, 17.516], [8.428, 0.927, 21.138], [1.429, 6.166, 21.136], [3.443, 6.091, 13.562], [4.923, 2.289, 22.62], [4.127, 4.927, 15.055], [4.935, 7.54, 22.613], [8.429, 4.737, 22.671], [10.179, 5.054, 20.85], [4.943, 6.244, 18.986], [6.685, 8.837, 22.242], [10.175, 3.583, 22.242], [1.431, 9.98, 22.657], [1.533, 5.52, 14.494], [6.342, 7.154, 15.454], [6.644, 10.485, 13.491], [9.33, 8.993, 15.121], [6.627, 2.056, 18.754], [1.491, 7.014, 15.837], [4.462, 9.968, 14.844], [5.164, 5.112, 17.43], [10.271, 1.921, 14.277], [4.391, 8.254, 16.625], [6.449, 1.086, 16.942], [5.806, 4.7, 14.183], [1.377, 10.44, 15.274]]}, "structure_after_r2SCAN": {"cell_angstrom": [10.5, 10.5, 28.0], "elements": "Si O Si O O O O O O Si O O O O Si Si O Si O Si O O O O Si O Si Si O O Si O O Si Si Si O O O Si O Si O O O Si Si Si Si O O O O O O O O O O O Si Si O O Si O O Si O O O O O O O Hf Hf O O Hf O O O Hf O O Hf O Hf O O Hf O Hf O O Hf Hf O O Hf O O Hf O O O O Hf Hf Hf O O O O O Hf O Hf O O O O O O O O Hf Hf O O O Hf Hf Hf O O O O O O Hf Hf O O Li Ba Li Li Li O Li Ba O O Li O", "tags": "0001010000110101000111100111100111110110010100100001100100011101111000111121211111212121212121111122121121212222111221222221121112212212122212221111111111111", "positions_angstrom": [[9.522, 5.212, 6.548], [1.116, 10.161, 7.758], [8.882, 2.516, 6.541], [2.332, 6.584, 11.758], [2.77, 6.05, 5.715], [4.687, 4.746, 12.501], [8.828, 3.955, 5.764], [6.67, 3.954, 9.114], [2.35, 8.626, 5.833], [1.227, 9.735, 6.169], [0.332, 4.937, 12.251], [9.697, 4.745, 14.793], [7.623, 1.512, 6.274], [5.187, 7.972, 10.355], [9.323, 7.994, 6.488], [3.268, 4.53, 9.284], [2.025, 3.406, 5.453], [4.542, 7.228, 8.998], [2.175, 1.933, 7.504], [3.943, 8.748, 14.977], [8.71, 1.233, 10.608], [0.267, 1.648, 9.077], [3.065, 2.889, 11.622], [5.944, 7.46, 8.18], [6.15, 8.318, 6.8], [4.905, 7.879, 13.963], [0.006, 5.628, 13.707], [9.581, 7.721, 9.568], [2.449, 0.785, 10.063], [8.635, 5.38, 7.915], [1.447, 2.0, 6.046], [7.16, 9.643, 10.701], [5.704, 2.486, 11.165], [7.925, 7.137, 13.528], [9.931, 2.304, 10.275], [2.102, 1.606, 11.483], [1.71, 0.561, 5.326], [4.143, 3.177, 9.351], [7.72, 8.439, 14.422], [3.375, 7.465, 6.284], [9.518, 6.581, 5.705], [4.551, 3.162, 12.265], [7.717, 8.217, 6.38], [4.245, 5.775, 9.603], [3.365, 7.484, 7.909], [2.111, 4.739, 6.429], [1.155, 5.745, 11.079], [8.258, 4.146, 8.891], [6.875, 0.624, 7.44], [3.033, 4.495, 7.725], [9.944, 7.774, 7.994], [4.675, 2.235, 13.59], [2.288, 0.728, 12.786], [5.924, 9.937, 6.892], [8.842, 2.826, 8.139], [9.68, 9.279, 10.088], [4.935, 7.755, 5.828], [0.576, 4.932, 6.928], [10.242, 9.147, 5.799], [0.099, 6.715, 10.281], [8.434, 10.302, 9.886], [5.662, 2.727, 9.534], [5.98, 1.523, 8.432], [7.999, 7.342, 9.793], [6.806, 8.015, 10.705], [9.208, 3.806, 10.225], [9.549, 6.91, 13.313], [1.67, 0.915, 8.656], [10.326, 1.927, 6.169], [8.086, 10.448, 8.285], [0.533, 2.178, 11.482], [1.826, 4.687, 10.011], [8.366, 0.577, 14.993], [8.746, 4.379, 17.591], [1.249, 5.198, 22.521], [0.928, 10.878, 17.106], [8.254, 6.643, 20.991], [2.507, 6.559, 16.862], [9.953, 1.85, 16.778], [10.165, 8.009, 18.338], [6.665, 6.545, 16.87], [1.19, 1.541, 18.839], [6.497, 2.807, 20.515], [9.986, 3.058, 18.377], [1.242, 2.755, 22.459], [6.825, 9.571, 17.3], [2.997, 4.05, 22.098], [1.21, 6.891, 18.961], [6.499, 4.057, 22.102], [1.308, 3.829, 17.688], [4.752, 10.449, 22.518], [2.992, 2.64, 18.4], [9.996, 8.05, 20.5], [3.059, 7.817, 18.32], [8.354, 1.707, 18.805], [1.555, 9.137, 17.84], [8.085, 0.706, 16.965], [4.914, 10.627, 17.338], [6.502, 10.777, 20.705], [8.254, 10.455, 22.516], [2.937, 1.368, 14.623], [3.002, 5.521, 20.706], [3.913, 4.003, 17.343], [6.374, 7.923, 18.393], [9.998, 10.776, 20.694], [7.081, 7.362, 12.142], [2.996, 2.8, 20.51], [9.906, 7.116, 16.513], [4.752, 1.392, 20.996], [10.002, 9.304, 22.084], [1.249, 1.389, 20.983], [9.99, 2.804, 20.504], [2.539, 8.213, 14.437], [3.035, 1.163, 16.874], [8.308, 7.237, 18.823], [8.25, 2.762, 22.467], [4.752, 6.64, 20.994], [2.072, 3.095, 14.885], [3.003, 9.302, 22.088], [6.512, 8.055, 20.509], [3.005, 8.049, 20.505], [3.004, 10.773, 20.697], [4.746, 5.201, 22.526], [7.323, 5.883, 14.381], [4.693, 9.278, 18.792], [1.251, 8.007, 22.453], [4.663, 1.549, 18.87], [2.46, 4.739, 16.129], [8.474, 5.784, 16.284], [8.261, 8.011, 22.466], [6.501, 5.528, 20.712], [9.643, 9.772, 17.341], [8.25, 1.396, 20.989], [1.251, 6.635, 20.987], [3.402, 6.46, 13.476], [4.744, 2.758, 22.472], [4.048, 5.357, 14.975], [4.757, 8.008, 22.464], [8.251, 5.206, 22.523], [10.0, 5.522, 20.702], [4.761, 6.676, 18.83], [6.507, 9.305, 22.094], [9.997, 4.051, 22.094], [1.252, 10.449, 22.508], [1.474, 5.906, 14.371], [6.23, 7.44, 15.29], [6.492, 10.614, 13.404], [9.13, 9.251, 15.27], [6.451, 2.495, 18.615], [1.317, 7.427, 15.66], [4.376, 10.339, 14.945], [5.027, 5.532, 17.286], [10.113, 2.219, 14.142], [4.257, 8.524, 16.555], [6.278, 1.538, 16.814], [5.689, 4.841, 14.17], [1.223, 10.869, 15.172]]}, "run_times": ["melt and quench of 2 cells with the learned potential PET-MAD, 64 runs (157 atoms): 1,957 to 4,808 s each on 4 vCPUs (AMD EPYC, Intel Xeon).", "r²SCAN relaxation, 126 runs (157 atoms): 85 to 944 s each on 16 vCPUs (AMD EPYC, Intel Xeon).", "HSE06 single point, 4 runs (157 atoms): 383 to 562 s each on 16 vCPUs (AMD EPYC)."]}